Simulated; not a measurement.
{"formula": "LiSrC3O3N3", "space_group": "C2/c", "property": "spin–orbit splittings at the band edges", "method": {"name": "r²SCAN with spin–orbit coupling", "program": "dft", "known_error": "In our tests on 11 semiconductors with no atom heavier than tellurium, r²SCAN's split-off energies were typically 5% under the measured ones (in Carrier and Wei, arXiv:cond-mat/0403409), while its gaps are usually too narrow, and its spin splittings have had only one test against measurement (Sakano et al., arXiv:1205.3005)."}, "notes": ["The bands, and so the gap, were made self-consistent with spin–orbit coupling, with no atom moved.", "The crystal has an inversion, which with time reversal keeps every level twofold, so no band's spins are split.", "Coordinates of k are in the reciprocal axes of the conventional cell.", "The remaining notes are on the crystal's structure and ground state.", "The gap in r²SCAN is typically 20 to 30% too narrow, by our tests."], "structure": {"cell": {"a": 11.679, "b": 6.806, "c": 12.407, "beta": 102.87}, "sites": [["Li", "8f", 0.1471, 0.132, 0.0729], ["Sr", "8f", 0.1691, 0.1026, 0.3439], ["C", "8f", 0.0203, 0.2126, 0.6273], ["C", "8f", 0.0786, 0.4669, 0.1518], ["C", "8f", 0.1162, 0.4617, 0.9148], ["O", "8f", 0.042, 0.0277, 0.6392], ["O", "8f", 0.164, 0.3435, 0.1784], ["O", "8f", 0.2221, 0.4758, 0.4471], ["N", "8f", 0.0324, 0.4012, 0.381], ["N", "8f", 0.093, 0.2659, 0.915], ["N", "8f", 0.1082, 0.3414, 0.6582]], "relaxed_in": "r²SCAN", "starting_structure": "a measured one from the Crystallography Open Database"}, "values": {"r²SCAN_gap_without_the_coupling_eV": 4.73, "r²SCAN_gap_with_the_coupling_eV": 4.73, "valence_top_at": "Γ", "conduction_bottom_at": "near k = (0, 0.5, 0)", "valence_spin_splitting_meV": 0, "valence_spin_splitting_coefficient_α_eV_Å": 0, "conduction_spin_splitting_meV": 0, "conduction_spin_splitting_coefficient_α_eV_Å": 0}, "ground_state": {"method": "r²SCAN", "program": "dft", "energy_above_hull_meV_per_atom": 0, "magnetic_order": "none"}, "notes_on_the_results": {"notes": ["Without the coupling, neither edge is a threefold level that lies clear of the other bands, so no split-off energy is given."]}, "run_times": {"this_property": ["r²SCAN+SOC single point with band energies (44 atoms, 24 k-points, with a search for the band edges over many further k-points): 48 s on 16 vCPUs (AMD EPYC)."]}}